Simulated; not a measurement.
{"reaction": "In(NMe2)2(OiPr) → In(NMe2)(OiPr) + NMe2", "what": "Loss of NMe2 from bis(dimethylamido)(isopropoxo)indium as a radical, in the gas", "ligands": {"NMe2": "dimethylamido", "OiPr": "isopropoxo"}, "about": "Each species is calculated as one uncharged molecule in vacuum, in its lowest form found, whatever its form in a real solid, liquid or vapour. Molecules are chosen to fill series, and some have never been made.", "series": ["Loss of NMe2 from M(NMe2)2(OiPr) as a radical, in the gas", "Loss of X from In(OiPr)X2 as a radical, in the gas", "Loss of NMe2 from In(NMe2)2Z as a radical, in the gas", "Loss of NMe2 from In(NMe2)ₙ(OiPr)₃₋ₙ as a radical, in the gas"], "method": {"program": "The DFT code, in Gaussian basis sets, with all electrons and scalar relativity (X2C).", "structures": "Shapes, conformers and spins were searched with the learned potential OrbMol-v2. The lowest few of each spin were then relaxed in PBE0-D3(BJ), which also gave the harmonic vibrations. That used x2c-TZVPPall on C and H, and the energies' basis on other atoms.", "energies": "Single points on those structures, each with a search for lower electronic states, in x2c-TZVPPall (quadruple zeta from K on) with added diffuse functions, and with no counterpoise correction. Open shells are unrestricted, and so is a singlet where that lowers it. Each species has the spin that is lowest in ωB97M-V, which is the main method. ωB97M(2) is a double hybrid.", "CCSD(T)": "On restricted Hartree–Fock orbitals, in x2c-TZVPPall, plus MP2's change on going to x2c-QZVPPall with added diffuse functions. Hf to Hg instead have cc-pwCVTZ-PP and cc-pwCVQZ-PP, with core potentials. The valence is correlated, with any shells just under it, and the rest is frozen. It isn't extrapolated to a complete basis.", "thermal_terms": "An ideal gas at 1 bar, of rigid rotors with PBE0-D3(BJ)'s unscaled harmonic vibrations. The entropy of modes under about 100 cm⁻¹ is damped by Grimme's formula. Only one conformer counts, so entropies and free energies of floppy molecules are rough. All the methods share these terms, and the spin–orbit shift.", "charges_and_bond_orders": "Intrinsic charges and spin populations come from the DFT code's own form of intrinsic atomic orbitals, and bond orders are Wiberg–Mayer indices in similar orbitals.", "spin_orbit_coupling": "Its shift is that of self-consistent two-component PBE0, in a triple-zeta basis with spin–orbit core potentials on heavy atoms. A light degenerate radical has its first-order lowering instead, and a free F, Cl or Br atom has its hydride's shift plus that lowering (an atom's from the DFT code's built-in PBE atom)."}, "check_against_measurements": "This reaction counts as unchecked, as the check had too few cases like it. On 36 measured main-group bond enthalpies (nearly all to H, halogens or alkyls, and none of them to Ga or In), ωB97M-V is off by a mean of 10 kJ/mol (3.1%), and passes the marks that were set beforehand.", "check_of_the_search": "Of 139 random reactions that were searched again, with 2.5 times the effort and other random starts, 0 of 263 species and 2 of 32 saddles came out over 4 kJ/mol lower. The largest fall in a barrier was 41 kJ/mol (13%). The reaction enthalpies moved by a mean of 0.1 kJ/mol (0.04%). That leaves out 1 whose repeat hadn't ended.", "products_less_reactants": {"enthalpy_at_298_K_kJ_per_mol": {"ωB97M-V": 227.7, "PBE0-D3(BJ)": 202.5, "r²SCAN-D4": 178.8, "ωB97M(2)": 233.9, "CCSD(T)": 231.8}, "agreement": "The 5 values agree on its sign. They span 55 kJ/mol, or 24% of ωB97M-V's.", "its_parts_kJ_per_mol": {"ωB97M-V electronic energy": 240.3, "spin–orbit shift": 0.1, "PBE0-D3(BJ) zero-point energy": -13.6, "heating to 298 K": 0.8}, "PBE0-D3(BJ)_entropy_at_298_K_J_per_mol_K": 188, "ωB97M-V_Gibbs_energy_at_1_bar_kJ_per_mol": {"298 K": 172, "500 K": 132, "700 K": 92}, "D3(BJ)_dispersion's_part_of_PBE0's_value_kJ_per_mol": 13.7}, "the_broken_bond_in_PBE0-D3(BJ)": {"ligand": "NMe2", "distances_Å": {"In–N": 2.014}, "bond_order": 0.87, "relaxed_force_constant_N_per_m": 242, "ligand's_intrinsic_charge_e": -0.34, "ligand's_Bader_charge_e": -0.51, "electronic_energy_to_part_the_unrelaxed_fragments_kJ_per_mol": 224, "their_relaxation_afterwards_kJ_per_mol": {"the rest": -10, "the ligand": -2}}, "ceilings_on_the_rate": {"method": "A rough ceiling, as no path was searched: the equilibrium constant, times the rate at which the two products would rejoin if every collision of hard spheres 5 Å across did so, and at most kT/h. A barrier to rejoining, a change of spin or the need to line up makes the real rate lower, perhaps by powers of ten. It's the forward rate alone, in the high-pressure limit, so a small molecule at a reactor's pressure can be far slower, and a surface far faster. The rates aren't checked against measurements, and an error of 10 kJ/mol changes one 8-fold at 300 °C. The methods share their entropies, whose error can be tenfold too, and isn't in the spread.", "200 °C": {"log10_of_the_rate_per_s": {"ωB97M-V": -5.3, "PBE0-D3(BJ)": -2.5, "r²SCAN-D4": 0.1, "ωB97M(2)": -6.0, "CCSD(T)": -5.8}, "spread_across_methods_in_powers_of_ten": 6.1, "in_ωB97M-V": {"set_by": "the products' parting", "ΔH_kJ_per_mol": 226, "log10_of_the_prefactor_of_exp(−ΔH/RT)_per_s": 19.7}}, "300 °C": {"log10_of_the_rate_per_s": {"ωB97M-V": -0.9, "PBE0-D3(BJ)": 1.4, "r²SCAN-D4": 3.6, "ωB97M(2)": -1.5, "CCSD(T)": -1.3}, "spread_across_methods_in_powers_of_ten": 5.0, "in_ωB97M-V": {"set_by": "the products' parting", "ΔH_kJ_per_mol": 225, "log10_of_the_prefactor_of_exp(−ΔH/RT)_per_s": 19.6}}, "400 °C": {"log10_of_the_rate_per_s": {"ωB97M-V": 2.2, "PBE0-D3(BJ)": 4.1, "r²SCAN-D4": 6.0, "ωB97M(2)": 1.7, "CCSD(T)": 1.9}, "spread_across_methods_in_powers_of_ten": 4.3, "in_ωB97M-V": {"set_by": "the products' parting", "ΔH_kJ_per_mol": 224, "log10_of_the_prefactor_of_exp(−ΔH/RT)_per_s": 19.6}}}, "species": [{"species": "In(NMe2)2(OiPr)", "name": "bis(dimethylamido)(isopropoxo)indium", "formula": "C7H19InN2O", "spin": "singlet", "starts_relaxed": {"by the learned potential": 32, "by DFT, until clearly higher": 2}, "in_PBE0-D3(BJ)": {"bonds_to_the_centre": [{"ligand": "NMe2", "count": 2, "distances_Å": {"In–N": 2.004}, "bond_order": 0.91, "relaxed_force_constant_N_per_m": 273, "ligand's_intrinsic_charge_e": -0.33}, {"ligand": "OiPr", "count": 1, "distances_Å": {"In–O": 1.994}, "bond_order": 0.74, "relaxed_force_constant_N_per_m": 270, "ligand's_intrinsic_charge_e": -0.48}], "angles_degrees": {"N–In–N": [128], "N–In–O": [110, 122]}, "centre's_charge_e": {"intrinsic": 1.14, "Bader": 1.68}, "dipole_moment_D": 1.68, "highest_filled_level_eV": -5.78, "orbital_gap_eV": 4.82, "zero_point_energy_kJ_per_mol": 682.0, "entropy_at_298_K_J_per_mol_K": 559, "strongest_harmonic_infrared_bands_[cm⁻¹,km/mol]": [[1005, 313], [1169, 113], [1241, 130], [2957, 531], [2992, 233]], "atoms_Å": "In 0.000 0.000 0.000; C 2.600 -0.406 -1.575; N 1.766 -0.818 -0.480; C 2.160 -2.082 0.087; H 3.653 -0.340 -1.262; H 2.314 0.580 -1.946; H 2.563 -1.106 -2.425; H 1.508 -2.356 0.917; H 2.130 -2.899 -0.652; H 3.190 -2.035 0.471; C -2.039 2.236 -0.202; N -0.826 1.680 -0.741; C -0.517 2.200 -2.047; H -2.243 1.849 0.798; H -2.921 2.023 -0.828; H -1.962 3.329 -0.119; H -0.385 3.291 -2.013; H -1.311 1.996 -2.783; H 0.408 1.772 -2.439; C -3.008 -1.287 0.828; C -2.100 -0.893 1.982; C -2.269 -1.833 3.161; O -0.746 -0.911 1.609; H -2.750 -2.290 0.479; H -2.901 -0.590 -0.010; H -4.059 -1.283 1.124; H -2.388 0.119 2.313; H -2.015 -2.853 2.863; H -3.297 -1.822 3.530; H -1.604 -1.539 3.973"}}, {"species": "In(NMe2)(OiPr)", "name": "(dimethylamido)(isopropoxo)indium", "formula": "C5H13InNO", "spin": "doublet", "⟨S²⟩_in_ωB97M-V": 0.766, "starts_relaxed": {"by the learned potential": 36, "by DFT, until clearly higher": 2}, "in_PBE0-D3(BJ)": {"bonds_to_the_centre": [{"ligand": "NMe2", "count": 1, "distances_Å": {"In–N": 2.135}, "bond_order": 0.87, "relaxed_force_constant_N_per_m": 70, "ligand's_intrinsic_charge_e": -0.2}, {"ligand": "OiPr", "count": 1, "distances_Å": {"In–O": 2.031}, "bond_order": 0.79, "relaxed_force_constant_N_per_m": 209, "ligand's_intrinsic_charge_e": -0.45}], "angles_degrees": {"N–In–O": [101]}, "centre's_charge_e": {"intrinsic": 0.64, "Bader": 0.98}, "centre's_intrinsic_spin_population": 0.45, "dipole_moment_D": 1.44, "highest_filled_level_eV": -5.78, "orbital_gap_eV": 2.56, "zero_point_energy_kJ_per_mol": 465.6, "entropy_at_298_K_J_per_mol_K": 467, "strongest_harmonic_infrared_bands_[cm⁻¹,km/mol]": [[1007, 71], [1196, 186], [1345, 90], [2965, 370], [3104, 123]], "atoms_Å": "In 0.000 0.000 0.000; C -0.267 2.575 1.740; N -0.845 1.283 1.483; C -1.250 0.620 2.699; H -1.025 3.227 2.198; H 0.063 3.046 0.813; H 0.587 2.549 2.434; H -1.649 -0.372 2.479; H -0.443 0.523 3.441; H -2.048 1.206 3.177; C -1.435 -2.424 -2.237; C -1.284 -2.708 -0.751; C -0.029 -3.518 -0.466; O -1.330 -1.535 0.004; H -1.501 -3.347 -2.818; H -2.333 -1.833 -2.419; H -0.570 -1.858 -2.599; H -2.151 -3.312 -0.437; H 0.067 -3.702 0.605; H -0.045 -4.480 -0.984; H 0.857 -2.969 -0.803"}}, {"species": "NMe2", "name": "dimethylaminyl radical", "formula": "C2H6N", "smiles": "C[N]C", "spin": "doublet", "⟨S²⟩_in_ωB97M-V": 0.754}], "run_times": ["search over shapes, conformers and spins, with the learned potential OrbMol-v2, 3 runs (9 to 30 atoms): 11 to 225 s each on 4 vCPUs (AMD EPYC).", "PBE0-D3(BJ) relaxations and vibrations, in the DFT code (30 atoms): 428 s on 16 vCPUs (AMD EPYC).", "single points in four functionals, with PBE0's charges and bond orders, in the DFT code (30 atoms): 199 s on 16 vCPUs (AMD EPYC).", "PBE0-D3(BJ) relaxations and vibrations, in the DFT code (21 atoms): 716 s on 8 vCPUs (AMD EPYC).", "single points in four functionals, with PBE0's charges and bond orders, in the DFT code (21 atoms): 131 s on 8 vCPUs (AMD EPYC).", "PBE0-D3(BJ) relaxations and vibrations, in the DFT code (9 atoms): 16 s on 4 vCPUs (AMD EPYC).", "single points in four functionals, with PBE0's charges and bond orders, in the DFT code (9 atoms): 31 s on 4 vCPUs (AMD EPYC).", "PBE0 single points without and with spin–orbit coupling, in the DFT code, 2 runs (21 to 30 atoms): 31 to 103 s each on 8 vCPUs (AMD EPYC, Intel Xeon).", "CCSD(T) in a triple-zeta basis, and MP2 in a quadruple-zeta one, in the DFT code, 2 runs (21 to 30 atoms): 61 to 103 s each on one H200.", "PBE0 single points without and with spin–orbit coupling, in the DFT code (9 atoms): 23 s on 4 vCPUs (AMD EPYC).", "CCSD(T) in a triple-zeta basis, and MP2 in a quadruple-zeta one, in the DFT code (9 atoms): 28 s on 8 vCPUs (AMD EPYC).", "PBE0-D3(BJ) single points of the two unrelaxed fragments, in the DFT code (21 atoms): 26 s on 8 vCPUs (Intel Xeon)."]}